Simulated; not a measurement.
{"formula": "Ba3Pt4Sb4", "space_group": "Immm", "property": "electric field gradients and quadrupole couplings", "method": {"name": "r²SCAN+rVV10", "program": "dft", "known_error": "These runs use's own PAW data, which differ from the ground state's."}, "notes": ["The gradients are for atoms at rest. Vzz is the tensor's principal value of largest size. A coupling is the size of eQVzz/h, for the isotope's tabulated quadrupole moment Q (Stone, IAEA, INDC(NDS)-0833, 2021). A site's number counts its element's sites in the structure's order.", "Spin–orbit coupling is left out, which can move the gradients at and beside Pt and Sb. In our tests it moved some heavy elements' by next to nothing, and Bi's in Bi₂Se₃ by over half."], "caution": "Some of these results are doubtful; see the notes after them.", "values": {"sites": {"Ba1": {"Vzz_1e21_V_per_m2": 10.2, "asymmetry": 0.57, "isotope": "137Ba", "quadrupole_coupling_size_MHz": 58.3, "highest_NQR_line_MHz": 30.7}, "Ba2": {"Vzz_1e21_V_per_m2": -3.66, "asymmetry": 0.89, "isotope": "137Ba", "quadrupole_coupling_size_MHz": 20.9, "highest_NQR_line_MHz": 11.8}, "Pt1": {"Vzz_1e21_V_per_m2": -23.0, "asymmetry": 0.76, "Vzz_axis": "along a"}, "Pt2": {"Vzz_1e21_V_per_m2": -6.72, "asymmetry": 0.68, "Vzz_axis": "along c (towards a neighbouring Sb)"}, "Sb1": {"Vzz_1e21_V_per_m2": -19.0, "asymmetry": 0.41, "isotope": "121Sb", "quadrupole_coupling_size_MHz": 250, "highest_NQR_line_MHz": 72.7}, "Sb2": {"Vzz_1e21_V_per_m2": -17.8, "asymmetry": 0.16, "isotope": "121Sb", "quadrupole_coupling_size_MHz": 234, "highest_NQR_line_MHz": 69.8}}}, "structure": {"cell": {"a": 4.717, "b": 4.85, "c": 25.926}, "sites": [["Ba", "2a", 0, 0, 0], ["Ba", "4j", 0.5, 0, 0.145], ["Pt", "4i", 0, 0, 0.4474], ["Pt", "4j", 0.5, 0, 0.298], ["Sb", "4i", 0, 0, 0.2491], ["Sb", "4j", 0.5, 0, 0.4023]], "relaxed_in": "r²SCAN+rVV10", "starting_structure": "a calculated one from the Alexandria database"}, "ground_state": {"method": "r²SCAN+rVV10", "program": "dft", "energy_above_hull_meV_per_atom": 39, "magnetic_order": "none"}, "notes_on_the_results": {"notes": ["By Löwdin's projections in the DFT code, Pt1's d orbitals hold 9.18 electrons, and dxy + dx²−y² − (dxz + dyz)/2 − dz² is +0.15, with z along the axis of Vzz; Pt2's d orbitals hold 9.06 electrons, and dxy + dx²−y² − (dxz + dyz)/2 − dz² is −0.07, with z along the axis of Vzz. These counts move charge from anions to cations, so they compare only between sites with like neighbours, and to about 0.03 electron. A positive imbalance makes Vzz more positive, but uneven p orbitals, which aren't counted, often outweigh it.", "The gradient at Pt1 and Pt2 is what is left of large parts that cancel.", "At Ba1, Ba2, Sb1 and Sb2, a coarser mesh of k-points may change the gradient by up to a quarter, or by 0.04 × 10²¹ V/m² where it is small.", "We haven't compared a gradient at Pt1 and Pt2 with measurement, so the known error doesn't cover it.", "Where the asymmetry is near 1, Vzz's sign and axis say little."]}, "run_times": {"this_property": ["r²SCAN+rVV10 single point with electric field gradients (11 atoms, 675 k-points): 3.1 min on 4 vCPUs (Intel Xeon).", "r²SCAN+rVV10 single point with electric field gradients on a coarser k-mesh as a check (11 atoms, 288 k-points): 35 s on 4 vCPUs (Intel Xeon).", "r²SCAN+rVV10 single point (11 atoms, 288 k-points): 22 s on 16 vCPUs (AMD EPYC).", "Together these used 21 vCPU-minutes."]}}